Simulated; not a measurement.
{"formula": "LiSrTeI", "space_group": "R-3m", "property": "orbital make-up of the electronic states", "method": {"name": "r²SCAN+rVV10, with Löwdin's projections of the states", "program": "our DFT code", "known_error": "In our tests on 61 crystals, our DFT code and VASP agreed within 0.05 eV on a centre and 1 point on a share nine times in ten, but another choice of orbitals often changes a share by 10 to 60% of itself, and typically moves a centre by 0.1 eV, or by 0.3 for an early metal's d and 0.7 for a metal's p."}, "notes": ["Our DFT code projects the states on free atoms' orbitals, made orthogonal by Löwdin's method, and our own script averages over energy, so counts and shares are approximate.", "A shell's centre is the mean energy of the middle 80% of its filled states, over all its element's atoms, and its marks are the means around their 10% and 90% points. Its count includes its share of the bonds, so a formally empty shell has one too.", "Energies are from the valence-band top, and states are counted down to −17 eV. A shell may have gaps between its marks, so its centre is a mean and needn't be a level. Weight in a distant band can pull a mark far out, and the centre too.", "The shares of the highest filled and the lowest empty state are means over any states that are degenerate with them. Those within 0.3 eV can differ, since a flatter band nearby can outweigh that state.", "The rest of the states lies in shells that aren't named, such as most elements' outer s, or in no orbital, as between the atoms. Most metals' empty p shells aren't projected on, so their neighbours' counts and shares take in part of that weight.", "The empty d shell of Sr is projected on for the shares, and not for the counts.", "The d shell of Sr is wide enough to take in part of the neighbours' states, so its weight in the filled states can be too high.", "These states are calculated without spin–orbit coupling, which would split I 5p and Te 5p.", "The remaining notes are on the crystal's structure and ground state.", "The gap in r²SCAN+rVV10 is typically 20 to 30% too narrow, by our tests.", "With spin–orbit coupling a gap in r²SCAN+rVV10 is usually too narrow, so it needn't be nearer the real one than the gap without."], "values": {"filled_shells": {"Te 5s": {"electrons_per_atom": 1.8, "centre_eV": -9.55, "lower_mark_eV": -9.7, "upper_mark_eV": -9.5}, "Te 5p": {"electrons_per_atom": 5.4, "centre_eV": -1.1, "lower_mark_eV": -2.2, "upper_mark_eV": -0.4}, "I 5p": {"electrons_per_atom": 5.7, "centre_eV": -1.72, "lower_mark_eV": -2.5, "upper_mark_eV": -1.1}}, "shares_within_0.3_eV_of_the_valence_band_top_percent": {"Te 5p": 81, "I 5p": 12, "Sr 4d": 6, "the rest": 2}, "shares_within_0.3_eV_of_the_conduction_band_bottom_percent": {"Sr 4d": 72, "Te 5p": 3, "I 5p": 3, "Te 5s": 1, "the rest": 21}, "shares_of_the_highest_filled_state_percent": {"Te 5p": 85, "I 5p": 9, "Sr 4d": 5, "the rest": 1}, "shares_of_the_lowest_empty_state_percent": {"Sr 4d": 73, "Te 5p": 3, "I 5p": 2, "Te 5s": 1, "the rest": 21}}, "structure": {"cell": {"a": 4.671, "c": 44.066}, "sites": [["Li", "6c", 0, 0, 0.1881], ["Sr", "6c", 0, 0, 0.4134], ["Te", "6c", 0, 0, 0.1246], ["I", "6c", 0, 0, 0.295]], "relaxed_in": "r²SCAN+rVV10", "starting_structure": "a calculated one from the Alexandria database"}, "ground_state": {"method": "r²SCAN+rVV10", "program": "our DFT code", "energy_above_hull_meV_per_atom": 31, "magnetic_order": "none"}, "run_times": {"this_property": ["Our DFT code, r²SCAN+rVV10 single point with density of states, 2 runs (8 atoms, 6×6×6 k-mesh, 14×14×14 k-mesh for the density of states): 34 to 49 s each on 16 vCPUs (Intel Xeon).", "Of these, the runs added for the analysis of the shells (methods run: r²SCAN+rVV10) used 13 vCPU-minutes.", "Of these, the runs added for the analysis of the band edges (methods run: r²SCAN+rVV10) used 9.1 vCPU-minutes.", "A calculation may also rest on runs that weren't added for it."]}}